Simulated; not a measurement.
{"formula": "NbFeP", "space_group": "Pnma", "property": "surface energy and work function", "of": {"face": "(0 0 1)", "termination": "Fe, with P at 0.38 Å beneath it as cut"}, "method": {"name": "r²SCAN on a slab", "program": "dft", "known_error": "In our r²SCAN tests, work functions were 0.2 eV too low on average and up to 0.7 (37 faces of 16 crystals), and five elements' mean surface energies within 21% of measurement; compounds' are untested."}, "notes": ["The slab has no spin, so any moment that Fe would take up at the face is left out.", "The surface stress is rough: in our test on one face of a metal, it went from 0.8 to 1.9 N/m with the mesh and the thickness.", "The slab is bare and stoichiometric. A learned potential (PET-OMat) chose its cut and starting positions, from which r²SCAN relaxed it. A reconstruction may have been missed, and no other thickness was tried."], "structure": {"cell": {"a": 6.12, "b": 3.577, "c": 6.892}, "sites": [["Nb", "4c", 0.0201, 0.25, 0.1774], ["Fe", "4c", 0.1407, 0.25, 0.5628], ["P", "4c", 0.2792, 0.25, 0.8828]], "relaxed_in": "r²SCAN", "starting_structure": "a calculated one from the Materials Project", "slab": {"atoms": 24, "thickness_A": 13.8, "surface_cell": {"a": 3.58, "b": 6.12, "gamma": 90.0}}}, "values": {"surface_energy_J_per_m2": 2.77, "work_function_eV": 4.25, "tensile_surface_stress_averaged_over_directions_N_per_m": 2.5, "outer_atoms_move_out_from_slab_middle_A": {"Fe": -0.26}}, "ground_state": {"method": "r²SCAN", "program": "dft", "energy_above_hull_meV_per_atom": 0, "magnetic_order": "none"}, "notes_on_the_results": {"notes": ["The cut breaks 18.3 Fe–P (2.23 Å), 18.3 Nb–Fe (2.76 to 2.85 Å), 9.1 Fe–Fe (2.63 Å), 9.1 Nb–Nb (3.04 Å) and 9.1 Nb–P (2.58 Å) bonds per nm², for the two new faces together."]}, "run_times": {"this_property": ["The learned potential PET-OMat, first guess at the structure, which DFT may not use (12 atoms): 10 s on 4 vCPUs (AMD EPYC).", "The learned potential PET-OMat, screening and relaxations of candidate slabs, 3 runs (at most 112 atoms): from 47 s (1 face) to 4.5 min (13 faces) on 16 vCPUs (AMD EPYC), summing to 6.2 min.", "r²SCAN relaxation in a fixed cell (60 atoms, 24 k-points, cell with vacuum, 5 steps): 5 s on one H100 GPU.", "r²SCAN single point (60 atoms, 48 k-points, cell with vacuum): 5 s on one H100 GPU.", "r²SCAN single point (12 atoms, 1,344 k-points): 2.4 min on 4 vCPUs (Intel Xeon Platinum 8375C).", "r²SCAN relaxation in a fixed cell, 3 runs (cell with vacuum): from 21 s (24 atoms, 66 k-points, 5 steps) to 1.9 min (48 atoms, 33 k-points, 8 steps) on 16 vCPUs (AMD EPYC), summing to 2.9 min.", "r²SCAN single point, 6 runs: from 17 s (12 atoms, 1,440 k-points) to 88 s (48 atoms, 64 k-points, cell with vacuum) on 16 vCPUs (AMD EPYC), summing to 3.6 min.", "Together these used 3.5 vCPU-hours and 9 s of an H100.", "These runs were for 4 cuts of its faces together."]}}